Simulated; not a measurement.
{"formula": "MoOCl3", "space_group": "P2_1/c", "property": "magnetic ordering temperature, exchange couplings and magnons", "method": {"name": "r²SCAN+U+rVV10 (U = 2.7 eV on Mo) fit to collinear orders' energies, with a classical Monte Carlo", "program": "The DFT code and UppASD 6.0.2", "known_error": "On oxides and fluorides with a U it was mostly too low, and came within a quarter of the measured ordering temperature for 7 of 9 in our first test but only 1 of 11 in a second, where it gave 0.1 to 2 times the measured one, and it was far too high for a ferromagnetic iodide."}, "notes": ["These values belong to the calculated collinear order, which may well not be the real one, and another order would have others.", "The couplings are from the energies of collinear orders, with the relaxed crystal held. 18 runs were made, in cells of up to 40 atoms. The k-meshes have 10 to 24 points.", "The magnons are from linear spin-wave theory without anisotropy.", "The Curie–Weiss temperature is much rougher than an ordering temperature, and can have the wrong sign where couplings compete.", "A coupling's neighbours are the number of such pairs that an atom of its first site has, on average.", "With the same couplings, quantum spins S would have mean-field and Curie–Weiss temperatures (S + 1)/S times as large as these classical ones.", "With a U the couplings and magnons may still be too strong. Classical spins order too low, which can hide that in the temperature.", "The remaining notes are on the crystal's structure and ground state.", "A real form can lie above another if it is made at high pressure or temperature. DFT can also misrank two forms, as r²SCAN puts rutile above anatase, and hcp Co above bcc.", "r²SCAN+U+rVV10 can choose the wrong magnetic order, or give one to a crystal that really has none.", "A U can give moments to a compound with one d electron that really has none, as it does the metal SrVO₃, and VO₂, whose ions really pair."], "caution": "The crystal's structure or ground state is in some doubt; see the notes after the results.", "values": {"neel_temperature_K": 7.1, "mean_field_temperature_K": 14, "curie_weiss_temperature_K": 13, "model_keeps_the_order": true, "magnon_bandwidth_meV": 14, "fastest_magnon_speed_km_per_s": 0.8, "slowest_magnon_speed_km_per_s": 0.33, "mean_spins_with_what_they_induce_μB": {"Mo": 1.0}, "chief_couplings": [{"pair": "Mo–Mo", "distance_Å": 3.89, "neighbours": 2, "spins": "parallel", "J_meV": 1.39}, {"pair": "Mo–Mo", "distance_Å": 5.66, "neighbours": 2, "spins": "parallel", "J_meV": 0.26}, {"pair": "Mo–Mo", "distance_Å": 6.04, "neighbours": 2, "spins": "parallel", "J_meV": 0.21}, {"pair": "Mo–Mo", "distance_Å": 6.77, "neighbours": 2, "spins": "parallel", "J_meV": -0.08}, {"pair": "Mo–Mo", "distance_Å": 7.27, "neighbours": 1, "spins": "opposed", "J_meV": -0.17}]}, "structure": {"cell": {"a": 5.664, "b": 13.389, "c": 6.04, "beta": 92.32}, "sites": [["Mo", "4e", 0.0132, 0.1585, 0.3077], ["O", "4e", 0.1795, 0.5767, 0.1056], ["Cl", "4e", 0.1917, 0.6908, 0.5557], ["Cl", "4e", 0.2739, 0.1829, 0.6162], ["Cl", "4e", 0.289, 0.0622, 0.1413]], "relaxed_in": "r²SCAN+U+rVV10 (U = 2.7 eV on Mo)", "starting_structure": "a measured one from the Crystallography Open Database"}, "ground_state": {"method": "r²SCAN+U+rVV10", "program": "dft", "energy_above_hull_meV_per_atom": 27, "magnetic_order": "antiferromagnetic", "kind_of_order_is_decided_in_this_method": false}, "notes_on_the_results": {"notes": ["They are fitted to E = −Σ J e·e over pairs of unit vectors, so a positive J favours parallel spins. There are 8 couplings, out to 7.3 Å, which take in those of longer bonds. Of the couplings, 3 are too small to tell from none, and taken as none. The fit has no separate term for one bond within that reach. The fit misses the energies by 0.10 meV per spin, where those energies span 3.6 meV per spin. With only 7 of the couplings it misses by 0.13, so the others may be standing in for something else, and the results are rough.", "All of one atom's couplings add up to: Mo +3.72 meV. In such a sum each counts as positive where it favours this order. In the model, parallel spins lie 0.17 meV per spin above this order, with the structure held.", "In the model this order is stable against every small turn, so no spiral, canting or other order lies lower.", "The remaining notes are on the crystal's structure and ground state.", "The crystal lies 27 meV per atom above another structure of this formula, one from our own calculations in space group P-42_1m.", "The magnetic order is undecided, since the lowest states are too close to rank with confidence.", "The gap depends on the order: in r²SCAN+U+rVV10 and on the same k-points, another state, with a net moment of 1.0 μB per formula unit, has a gap that is 0.06 eV narrower.", "The gap in r²SCAN+U+rVV10 may be too narrow, but a U on Mo or W can also open a gap in a crystal that is really a metal."]}, "run_times": {"this_property": ["r²SCAN+U+rVV10 single point, 18 runs (spin-polarised): from 11 s (20 atoms, 24 k-points) to 25 s (40 atoms, 12 k-points) on 16 vCPUs (AMD EPYC), summing to 5.4 min.", "UppASD, classical Heisenberg Monte Carlo temperature scan with the model's ground state and spin waves (4 spins and 18 couplings per cell, supercells of some thousands of spins): 29 s on 16 vCPUs (AMD EPYC).", "Together these used 95 vCPU-minutes."]}}